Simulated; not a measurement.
{"formula": "Ag3Cl2F", "space_group": "I4/mmm", "property": "effective masses", "method": {"name": "r²SCAN without spin–orbit coupling or phonons, as the bare bands' conductivity masses, averaged over each edge's carriers at 300 K", "program": "The DFT code and BoltzTraP2 26.3.1"}, "notes": ["A carrier's mass is the harmonic mean over directions.", "The distance to the next band is the least at one k-point, among the states within 0.1 eV of the edge.", "Coordinates of k are in the reciprocal axes of the conventional cell.", "The remaining notes are on the crystal's structure and ground state.", "r²SCAN puts Cu's and Ag's filled d levels too high, so such a compound's gap is typically 1 to 2 eV too narrow, and can close."], "caution": "Some of these results are doubtful; see the notes after them.", "values": {"electron_mass_mₑ": 0.35, "electron_masses_by_direction_mₑ": {"in the ab plane": 0.35, "along c": 0.33}, "electron_density_of_states_mass_mₑ": 0.34, "effective_density_of_conduction_states_at_300_K_per_cm3": 5e+18, "conduction_bottom_at": "Γ", "distance_to_the_next_conduction_band_eV": 2.29, "hole_mass_mₑ": 0.84, "hole_masses_by_direction_mₑ": {"in the ab plane": 0.56, "along c": 43}, "hole_density_of_states_mass_mₑ": 3.5, "effective_density_of_valence_states_at_300_K_per_cm3": 1.6e+20, "valence_top_at": "zone-boundary point k = (0.5, 0, 0.5)", "distance_to_the_next_valence_band_eV": 0.01}, "structure": {"cell": {"a": 3.843, "c": 15.645}, "sites": [["Ag", "2a", 0, 0, 0], ["Ag", "4e", 0, 0, 0.3487], ["Cl", "4e", 0, 0, 0.1629], ["F", "2b", 0, 0, 0.5]], "relaxed_in": "r²SCAN", "starting_structure": "a calculated one, made by putting other elements into a structure from the Materials Project or the Crystallography Open Database and relaxing it with the learned potential PET-OMat"}, "ground_state": {"method": "r²SCAN", "program": "dft", "energy_above_hull_meV_per_atom": 15, "magnetic_order": "none"}, "notes_on_the_results": {"notes": ["The gap of these bands, 1.12 eV, is well under HSE06's with spin–orbit coupling, 2.06, so their edges may be other states than the real ones, or have other shapes."], "on_the_method": {"known_error": "These bands' gap is far from HSE06's, which our tests don't cover, and a light band's mass can then be off by a factor of two or more."}}, "run_times": {"this_property": ["r²SCAN single point with band energies, 7 runs (6 atoms, 72 k-points): from 3 s (bands at 1 k-point) to 7 s (bands at 320 k-points) on 4 vCPUs (AMD EPYC), summing to 40 s.", "BoltzTraP2, band interpolation and Boltzmann transport (6 atoms, 5 bands, 555 irreducible k-points): 25 s on 4 vCPUs (Intel Xeon).", "Together these used 4.3 vCPU-minutes."]}}